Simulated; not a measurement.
{"formula": "La2AgSi", "space_group": "P2_1/m", "property": "magnetic ground state among collinear orders", "method": {"name": "r²SCAN", "program": "dft", "known_error": "On metals with no moment on V to Ni or in an f shell in our tests, it told rightly whether a magnet has a net moment or is an antiferromagnet in 4 of 7, gave moments to 7 of 18 that have no magnetic order, and made weak magnets' moments several times too large. Its competing phases and elements may have used any of our builds. Put on one zero, their energies agreed within 0.13 meV per atom in nine of ten, but about one magnetic run in fifty ended in another state."}, "notes": ["The moments are spins alone, and a site's is that within a sphere whose radius is about 0.4 of its atom's shortest bond.", "A label such as La1 counts that element's sites, in the structure's order.", "The polarisation is averaged over about 0.1 eV.", "r²SCAN can give a metal moments that are too large, or that the real one lacks, and can choose the wrong order."], "caution": "Some of these results are doubtful; see the notes after them.", "structure": {"cell": {"a": 6.343, "b": 4.465, "c": 8.543, "beta": 113.06}, "sites": [["La", "2e", 0.2136, 0.25, 0.4357], ["La", "2e", 0.7194, 0.25, 0.9192], ["Ag", "2e", 0.6535, 0.25, 0.2748], ["Si", "2e", 0.1314, 0.25, 0.7916]], "relaxed_in": "r²SCAN", "starting_structure": "a calculated one from the Alexandria database"}, "values": {"magnetic_order": "ferromagnetic", "kind_of_order_is_decided_in_this_method": false, "net_moment_μB_per_formula_unit": 0.87, "magnetisation_T": 0.091, "site_moments_μB": {"La1": 0.17, "La2": 0.14}, "spin_polarisation_at_fermi_level_percent": 36, "list_of_orders": [{"order": "parallel spins", "energy_meV_per_magnetic_atom": 0}, {"order": "spins opposed in all of the La1–La1 pairs at 7.21 Å", "energy_meV_per_magnetic_atom": 1.8}, {"order": "parallel spins (0.2 μB on only 1/4 of the La)", "energy_meV_per_magnetic_atom": 7.7}, {"order": "parallel spins (0.1 μB on La)", "energy_meV_per_magnetic_atom": 9.3}]}, "ground_state": {"method": "r²SCAN", "program": "dft", "energy_above_hull_meV_per_atom": 53}, "notes_on_the_results": {"notes": ["By their coarse meshes of k-points, the list's energies can be several meV off.", "The magnetic order is undecided, since the lowest states are too close to rank with confidence. One of them has opposed spins and no net moment, and the values are for another.", "No state is clearly lower than this one, of those found from 11 collinear starts. The list's distances and energies, per La, are from rougher runs with fewer k-points, on the structure relaxed from parallel spins. With the two compared states relaxed and with the full k-points, the best other state lies 1.2 meV per La higher. The list leaves out the state without moments, which lies at +29. One rougher run, whose opposed spins are slight within the atomic spheres, ended 4.0 meV per La above parallel spins, and isn't counted among the other states."]}}